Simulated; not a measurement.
{"formula": "TmFe2Si2", "space_group": "I4/mmm", "property": "surface energy and work function", "of": {"face": "(1 0 3)", "termination": "Fe, with Si at 0.23 Å beneath it as cut"}, "method": {"name": "r²SCAN on a slab", "program": "our DFT code", "known_error": "In our r²SCAN tests on four faces of Fe and Ni, work functions were 0.25 to 1.0 eV too low, and Fe's mean surface energy matched measurement; other magnets' are untested."}, "notes": ["The slab was started in the crystal's magnetic order, and no other was tried at the face.", "The surface stress is rough: in our test on one face of a metal, it went from 0.8 to 1.9 N/m with the mesh and the thickness.", "The moments are sizes, for each element's outermost atoms, however deep those lie. Each is within a sphere whose radius is about 0.4 of its atom's shortest bond, so a change in that bond at the face changes the value by that alone.", "The slab is bare and stoichiometric. A learned potential (PET-OMat) chose its cut and starting positions, from which r²SCAN relaxed it. A reconstruction may have been missed, and no other thickness was tried.", "The remaining notes are on the crystal's structure and ground state.", "Tm is calculated as trivalent, with its 4f electrons held in the core, so their moment and levels are left out. Its PAW file is pslibrary's, regenerated with an added f projector that was set by agreement with VASP.", "r²SCAN can give a metal moments that are too large, or that the real one lacks, and can choose the wrong order."], "values": {"surface_energy_J_per_m2": 1.7, "work_function_eV": 4.02, "tensile_surface_stress_averaged_over_directions_N_per_m": 0.6, "outer_atoms_move_out_from_slab_middle_A": {"Fe": -0.37}, "moment_within_spheres_of_topmost_atoms_μB": {"Fe": 2.52}, "their_moment_within_spheres_in_the_crystal_μB": {"Fe": 2.56}}, "structure": {"cell": {"a": 3.817, "c": 10.414}, "sites": [["Tm", "2a", 0, 0, 0], ["Fe", "4d", 0, 0.5, 0.25], ["Si", "4e", 0, 0, 0.3871]], "relaxed_in": "r²SCAN", "starting_structure": "a calculated one from the Materials Project", "slab": {"atoms": 25, "thickness_A": 12.8, "surface_cell": {"a": 3.82, "b": 7.97, "gamma": 103.9}}}, "ground_state": {"method": "r²SCAN", "program": "our DFT code", "energy_above_hull_meV_per_atom": 0, "magnetic_order_without_4f_moments": "ferromagnetic"}, "notes_on_the_results": {"notes": ["The cut breaks 20.3 Tm–Fe (3.23 Å), 13.5 Tm–Si (2.94 Å), 6.8 Fe–Fe (2.70 Å), 6.8 Fe–Si (2.38 Å) and 3.4 Si–Si (2.35 Å) bonds per nm², for the two new faces together."]}, "run_times": {"this_property": ["The learned potential PET-OMat, first guess at the structure, which DFT may not use (5 atoms): 7 s on 4 vCPUs (AMD EPYC).", "The learned potential PET-OMat, screening and relaxations of candidate slabs, 3 runs (at most 96 atoms): from 33 s (1 face) to 2.1 min (12 faces) on 16 vCPUs (AMD EPYC), summing to 4.0 min.", "Our DFT code, r²SCAN relaxation in a fixed cell, 5 runs (spin-polarised, cell with vacuum): from 46 s (30 atoms, 49 k-points, 5 steps) to 4.5 min (30 atoms, 40 k-points, 6 steps) on 16 vCPUs, summing to 12 min.", "Our DFT code, r²SCAN single point, 9 runs (spin-polarised): from 20 s (5 atoms, 2,925 k-points) to 4.4 min (30 atoms, 75 k-points, cell with vacuum) on 16 vCPUs, summing to 13 min.", "Our DFT code, r²SCAN single point (5 atoms, 2,730 k-points, spin-polarised): 4.4 min on 4 vCPUs (Intel Xeon).", "Together these used 8.1 vCPU-hours.", "These runs were for 5 cuts of its faces together."]}}